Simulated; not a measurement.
{"material": "amorphous SiO₂/largely crystalline HfO₂ with an oxide layer of 75% Dy and 25% Ce", "family": "dipole layers between amorphous silica and largely crystalline hafnia", "design": {"dopant": "Ce", "codopant": "Dy", "share": 75}, "added_cations_1e14_per_cm2": {"Ce": 1.81, "Dy": 5.44}, "method": "Learned potentials made this structure. NEP89 quenched the two films, and PET-MAD relaxed them, and then, with every mass set to 25 u, melted the middle of the stack at 5000 K, held it at 3200 K for 4.5 ps, cooled it to 1400 K in 9 ps and then to 100 K, and relaxed it. r²SCAN in our DFT code at 500 eV (PAW, Γ point, dipole correction) then relaxed it for up to 12 steps, towards 0.12 eV/Å. Atoms tagged 0 stayed where the potentials put them, and those tagged 2 moved as one body. The undoped stacks' and crystalline oxides' values were calculated beforehand in our DFT code, with the same PAW files. A threshold shift is the vacuum step of a blank, which is the same stack with a layer of HfO₂, less this stack's. The learned potential is poor for open 4f shells, so it melted Y in place of Dy, and only the DFT relaxation tells the two apart. There Dy is trivalent, with its 4f electrons held in the core, so their levels are left out of the gap.", "check_against_measurements": "This method missed its check: for six elements, differences between mean shifts were 0.32 V off, where 0.25 was allowed and predicting no change gives 0.44. That supports a large change's direction, and not its size. The other quantities are unchecked. No measured shift was compared for Ce. Measured with Dy alone, in other stacks: about −0.25 V from a 1 nm cap, of which an unknown share reached the interface (Van Elshocht et al., Journal of Vacuum Science and Technology B 27, 209, 2009).", "limits": "There is no silicon channel, gate metal or fixed charge, and the layer was put at the interface by hand. The potentials have no explicit long-range electrostatics. PET-MAD's energies favour large dipoles more than r²SCAN's do, so it probably exaggerates differences between layers. The slab's free faces can set its gap. The melt's height is fixed by an assumed volume for each oxide, which the added thickness mostly repeats.", "note": "This is one small glass. Its step scatters from glass to glass by 0.6 to 1.2 V, depending on the layer, so only the mean of many is a prediction. A state's shares are as our DFT code divides it among the atoms, and another division would give other shares.", "caution": "Some of these results are doubtful; see the notes after them.", "zero_of_the_shifts": "The blank only adds HfO₂ to HfO₂, which should shift nothing, yet its vacuum step lies 0.26 ± 0.05 V from that of the stack with no layer, for an unknown cause. So the zero of these shifts is unsure by about that much, and those from the blank were mostly more negative than the measured ones.", "threshold_shift_of_all_cells_V": {"mean": -0.515, "standard_error": 0.065, "cells": 123, "mean_from_the_stack_with_no_layer": -0.246}, "r2SCAN": {"vacuum_step_hafnia_less_silica_eV": -1.275, "slab_gap_eV": 1.561, "highest_filled_state_shares": {"O": 0.94, "Si": 0.02, "Hf": 0.01, "Dy": 0.02, "Ce": 0.0}, "lowest_empty_state_shares": {"O": 0.05, "Si": 0.0, "Hf": 0.0, "Dy": 0.0, "Ce": 0.95}, "threshold_shift_V": -0.515, "largest_force_left_eV_per_angstrom": 0.362, "dopants": {"Ce": {"effective_coordination_number": 5.16, "oxygen_bond_angstrom": 2.242, "share_of_its_oxygens_on_Si": 0.25, "share_of_its_oxygens_on_Hf": 0.67}, "Dy": {"effective_coordination_number": 5.31, "oxygen_bond_angstrom": 2.255, "share_of_its_oxygens_on_Si": 0.32, "share_of_its_oxygens_on_Hf": 0.64}}, "Si_O_Si_bridges": 44, "oxygens_on_one_Si": 8, "O_O_bonds": 0}, "structure_from_the_learned_potentials": {"cell_angstrom": [10.5, 10.5, 29.0], "elements": "O O Si O Si O Si O O O O Si O Si O O Si O O O O O O Si O O O O Si O O O Si Si Si O O Si O O Si O Si O O Si Si O O Si O Si Si O Si Si O O O O O O O O O O O Si O O Si Si Hf O O Hf O Hf Hf O O O O O O Hf O Hf O O O O O Hf Hf O Hf Hf O O Hf Hf O O Hf Hf Hf O O Hf O Hf O O O O O O Hf Hf O O O Hf O Hf O O O O O O O O O O O O Hf O O O Hf Hf O O Dy Dy Dy O Dy O O O O O O O Dy Ce Ce Dy O O O", "tags": "111000110001001010101111110011110111101001001100010100001011100110110101222222112212222211212222122111211211212111222212121211211121111121121121111111111111111111111", "positions_angstrom": [[6.826, 2.676, 10.162], [3.57, 6.352, 9.58], [0.503, 6.2, 10.93], [10.055, 2.446, 8.99], [4.059, 4.326, 6.04], [10.076, 6.903, 7.832], [4.355, 7.424, 13.113], [6.673, 0.506, 11.559], [9.13, 8.247, 5.954], [6.52, 6.773, 7.795], [8.006, 0.011, 5.886], [3.985, 7.871, 10.128], [5.602, 4.932, 5.975], [1.937, 6.441, 5.733], [1.135, 7.232, 9.787], [5.473, 0.71, 6.623], [6.552, 5.69, 12.086], [7.048, 4.171, 8.027], [7.341, 7.1, 12.257], [9.766, 10.467, 7.739], [8.988, 0.542, 10.283], [5.574, 7.976, 9.891], [3.422, 9.219, 9.329], [3.307, 0.375, 9.344], [4.725, 4.006, 9.605], [9.84, 7.093, 11.616], [3.003, 5.303, 5.194], [2.064, 6.485, 7.358], [8.281, 0.385, 11.737], [8.709, 1.338, 12.989], [2.022, 3.942, 9.497], [5.398, 8.295, 13.951], [3.913, 1.186, 6.467], [8.462, 7.886, 11.428], [6.349, 4.084, 9.528], [4.846, 1.574, 14.364], [1.543, 5.705, 12.02], [9.46, 9.825, 6.249], [6.731, 5.33, 10.485], [7.665, 1.368, 8.08], [1.809, 9.397, 5.99], [8.102, 7.998, 9.835], [6.841, 5.403, 6.972], [6.835, 9.361, 7.999], [8.626, 9.34, 12.214], [0.519, 3.417, 9.965], [6.793, 7.977, 8.854], [0.389, 10.054, 5.465], [3.007, 0.001, 5.757], [4.09, 2.419, 13.211], [3.948, 2.685, 5.748], [3.392, 4.778, 9.092], [1.074, 7.456, 8.193], [0.328, 6.162, 5.428], [9.141, 1.09, 8.755], [9.542, 6.713, 6.306], [2.832, 1.566, 12.654], [3.537, 4.511, 7.521], [4.676, 0.954, 9.992], [5.096, 2.665, 11.994], [10.268, 4.839, 10.278], [3.166, 1.264, 7.912], [1.465, 8.93, 7.553], [0.667, 2.6, 11.403], [3.726, 8.06, 11.719], [2.218, 7.992, 5.228], [0.687, 0.233, 12.712], [5.781, 1.68, 10.907], [8.254, 5.712, 6.192], [2.025, 0.71, 10.286], [6.946, 0.243, 7.129], [1.521, 1.204, 11.768], [9.877, 8.777, 23.368], [2.873, 2.279, 21.799], [8.122, 4.683, 23.795], [8.126, 0.869, 22.28], [9.871, 2.282, 21.796], [4.624, 0.869, 22.283], [4.672, 4.956, 18.561], [8.129, 1.082, 20.21], [2.873, 7.527, 21.783], [1.125, 9.921, 23.8], [8.096, 6.301, 19.982], [8.128, 9.926, 23.801], [9.875, 5.0, 21.98], [6.376, 8.778, 23.372], [6.374, 10.254, 21.991], [1.126, 6.115, 22.263], [6.672, 1.044, 18.147], [9.981, 3.898, 17.933], [4.622, 9.925, 23.806], [2.039, 8.741, 18.281], [9.88, 7.528, 21.78], [2.875, 3.533, 23.381], [6.374, 3.536, 23.376], [8.123, 2.24, 23.752], [2.932, 2.377, 19.669], [9.873, 3.534, 23.378], [9.876, 10.254, 21.984], [1.304, 3.628, 19.6], [4.816, 10.338, 18.189], [9.86, 6.655, 15.712], [4.626, 2.238, 23.756], [4.647, 6.322, 20.175], [6.332, 7.698, 19.627], [1.125, 0.868, 22.278], [9.933, 2.635, 19.574], [1.068, 6.692, 20.143], [1.125, 7.479, 23.739], [9.74, 7.48, 19.6], [1.125, 4.677, 23.796], [1.331, 4.69, 17.652], [6.102, 6.38, 18.088], [8.082, 8.799, 20.056], [6.375, 5.001, 21.975], [8.128, 7.485, 23.734], [6.37, 2.28, 21.796], [2.877, 4.998, 21.982], [2.903, 7.512, 19.628], [8.126, 6.118, 22.261], [7.908, 6.697, 15.959], [4.626, 4.682, 23.797], [9.898, 6.45, 17.832], [2.874, 8.776, 23.371], [1.104, 1.062, 20.079], [8.232, 10.273, 18.696], [1.12, 2.234, 23.753], [6.192, 3.711, 17.925], [6.61, 9.077, 18.038], [8.127, 3.569, 19.73], [6.377, 7.531, 21.782], [4.546, 8.811, 19.595], [3.191, 3.568, 17.844], [9.757, 1.171, 18.142], [9.952, 9.135, 18.418], [1.415, 6.195, 16.153], [4.628, 7.484, 23.734], [3.12, 7.124, 14.17], [6.422, 2.471, 19.644], [2.875, 10.252, 21.987], [10.138, 5.218, 14.348], [4.704, 1.06, 20.038], [4.625, 6.117, 22.261], [0.979, 10.5, 18.165], [7.814, 10.198, 15.583], [2.967, 6.076, 18.229], [1.918, 5.233, 14.078], [2.359, 8.292, 15.979], [8.024, 5.036, 17.984], [4.737, 1.433, 16.807], [6.434, 8.341, 15.809], [2.823, 0.918, 18.199], [1.447, 3.512, 15.973], [4.334, 9.129, 16.621], [4.641, 3.6, 20.026], [3.423, 3.624, 14.059], [1.257, 0.099, 16.121], [8.105, 3.012, 15.428], [9.944, 10.268, 14.392], [2.928, 2.024, 15.98], [6.7, 1.632, 15.729], [8.939, 3.586, 13.52], [7.235, 4.518, 12.92], [0.112, 8.328, 15.036], [5.033, 6.0, 12.591]]}, "structure_after_r2SCAN": {"cell_angstrom": [10.5, 10.5, 29.0], "elements": "O O Si O Si O Si O O O O Si O Si O O Si O O O O O O Si O O O O Si O O O Si Si Si O O Si O O Si O Si O O Si Si O O Si O Si Si O Si Si O O O O O O O O O O O Si O O Si Si Hf O O Hf O Hf Hf O O O O O O Hf O Hf O O O O O Hf Hf O Hf Hf O O Hf Hf O O Hf Hf Hf O O Hf O Hf O O O O O O Hf Hf O O O Hf O Hf O O O O O O O O O O O O Hf O O O Hf Hf O O Dy Dy Dy O Dy O O O O O O O Dy Ce Ce Dy O O O", "tags": "111000110001001010101111110011110111101001001100010100001011100110110101222222112212222211212222122111211211212111222212121211211121111121121121111111111111111111111", "positions_angstrom": [[6.873, 2.656, 10.156], [3.578, 6.334, 9.494], [0.54, 6.149, 10.86], [10.055, 2.446, 8.99], [4.059, 4.326, 6.04], [10.076, 6.903, 7.832], [4.278, 7.286, 12.863], [6.675, 0.456, 11.506], [9.13, 8.247, 5.954], [6.52, 6.773, 7.795], [8.006, 0.011, 5.886], [3.965, 7.848, 10.017], [5.602, 4.932, 5.975], [1.937, 6.441, 5.733], [1.153, 7.24, 9.774], [5.473, 0.71, 6.623], [6.565, 5.588, 11.998], [7.048, 4.171, 8.027], [7.437, 6.933, 12.299], [9.766, 10.467, 7.739], [9.002, 0.504, 10.273], [5.57, 7.969, 9.89], [3.427, 9.185, 9.201], [3.401, 0.331, 9.279], [4.776, 4.024, 9.578], [9.898, 7.034, 11.587], [3.003, 5.303, 5.194], [2.064, 6.485, 7.358], [8.267, 0.27, 11.696], [8.688, 1.142, 13.003], [2.063, 3.89, 9.481], [5.316, 8.197, 13.643], [3.913, 1.186, 6.467], [8.487, 7.76, 11.405], [6.39, 4.063, 9.509], [5.22, 1.41, 13.932], [1.65, 5.591, 11.828], [9.46, 9.825, 6.249], [6.866, 5.304, 10.414], [7.665, 1.368, 8.08], [1.809, 9.397, 5.99], [8.099, 7.938, 9.836], [6.841, 5.403, 6.972], [6.835, 9.361, 7.999], [8.602, 9.226, 12.166], [0.557, 3.392, 9.946], [6.793, 7.977, 8.854], [0.389, 10.054, 5.465], [3.007, 0.001, 5.757], [4.215, 2.338, 13.091], [3.948, 2.685, 5.748], [3.417, 4.753, 9.086], [1.074, 7.456, 8.193], [0.328, 6.162, 5.428], [9.141, 1.09, 8.755], [9.542, 6.713, 6.306], [2.748, 1.557, 12.904], [3.537, 4.511, 7.521], [4.899, 0.781, 9.7], [4.829, 2.521, 11.637], [10.285, 4.809, 10.204], [3.166, 1.264, 7.912], [1.465, 8.93, 7.553], [0.738, 2.555, 11.378], [3.584, 8.027, 11.575], [2.218, 7.992, 5.228], [0.696, 0.121, 12.598], [5.809, 1.584, 10.746], [8.254, 5.712, 6.192], [2.285, 0.732, 10.387], [6.946, 0.243, 7.129], [1.581, 1.166, 11.792], [9.781, 8.205, 22.836], [2.777, 1.708, 21.267], [8.026, 4.112, 23.263], [8.029, 0.298, 21.748], [9.775, 1.71, 21.264], [4.528, 0.298, 21.751], [4.577, 4.421, 18.0], [8.065, 0.523, 19.646], [2.777, 6.956, 21.251], [1.029, 9.35, 23.268], [8.006, 5.739, 19.464], [8.032, 9.354, 23.269], [9.779, 4.429, 21.448], [6.279, 8.207, 22.84], [6.277, 9.683, 21.459], [1.03, 5.544, 21.731], [6.486, 0.492, 17.718], [9.897, 3.308, 17.436], [4.525, 9.354, 23.274], [1.982, 8.266, 17.893], [9.784, 6.956, 21.248], [2.779, 2.961, 22.849], [6.278, 2.965, 22.844], [8.026, 1.668, 23.22], [2.833, 1.882, 19.176], [9.777, 2.962, 22.846], [9.78, 9.683, 21.452], [1.186, 3.09, 19.117], [4.665, 9.761, 17.766], [9.831, 6.293, 15.266], [4.53, 1.666, 23.224], [4.576, 5.739, 19.64], [6.272, 7.104, 19.107], [1.029, 0.297, 21.746], [9.788, 2.078, 19.065], [0.979, 6.103, 19.606], [1.029, 6.908, 23.207], [9.634, 6.9, 19.081], [1.029, 4.106, 23.264], [1.162, 4.221, 17.205], [6.034, 5.792, 17.54], [8.015, 8.24, 19.46], [6.279, 4.43, 21.443], [8.031, 6.914, 23.202], [6.274, 1.709, 21.264], [2.78, 4.426, 21.45], [2.832, 6.949, 19.139], [8.029, 5.547, 21.729], [7.881, 6.29, 15.518], [4.53, 4.11, 23.265], [9.862, 5.816, 17.334], [2.778, 8.205, 22.839], [0.982, 0.511, 19.582], [8.137, 9.707, 18.056], [1.024, 1.663, 23.221], [6.03, 3.068, 17.322], [6.456, 8.534, 17.591], [7.981, 3.03, 19.124], [6.281, 6.959, 21.25], [4.47, 8.233, 19.157], [3.058, 3.038, 17.333], [9.671, 0.636, 17.599], [9.889, 8.558, 17.862], [1.349, 5.791, 15.732], [4.532, 6.913, 23.202], [3.116, 6.796, 13.906], [6.313, 1.924, 19.167], [2.779, 9.681, 21.455], [10.156, 4.896, 13.905], [4.569, 0.521, 19.563], [4.529, 5.545, 21.729], [0.882, 9.981, 17.771], [7.874, 9.822, 15.61], [2.889, 5.543, 17.72], [1.978, 4.856, 13.787], [2.266, 7.865, 15.607], [7.923, 4.407, 17.253], [4.601, 0.726, 16.21], [6.412, 7.93, 15.437], [2.724, 0.43, 17.734], [1.32, 3.072, 15.464], [4.24, 8.523, 16.241], [4.55, 3.072, 19.486], [3.744, 3.537, 14.045], [1.224, -0.303, 15.722], [7.985, 2.969, 15.37], [9.936, 9.987, 14.256], [2.777, 1.555, 15.568], [6.627, 1.362, 15.562], [8.768, 3.362, 13.4], [7.04, 4.325, 12.845], [0.06, 7.99, 14.662], [5.005, 5.929, 12.277]]}, "notes_on_the_results": {"known_limit": "Where our DFT code holds a lanthanide's 4f shell in the core, it uses pslibrary's PAW files with an added f projector. That projector was set by agreement with VASP, so a repeat in VASP isn't wholly independent. "}, "run_times": ["melt and quench of 2 cells with the learned potential PET-MAD, 64 runs (165 atoms): 2,135 to 6,013 s each on 4 vCPUs (AMD EPYC, Intel Xeon).", "r²SCAN relaxation in our DFT code, 128 runs (165 atoms): 300 to 4,334 s each on 16 vCPUs (AMD EPYC, Intel Xeon).", "HSE06 single point in our DFT code, 4 runs (165 atoms): 596 to 1,143 s each on 16 vCPUs (AMD EPYC, Intel Xeon)."]}